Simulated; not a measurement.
{"formula": "RhPd5Pt4", "space_group": "C2/m", "property": "magnetic ordering temperature, exchange couplings and magnons", "method": {"name": "r²SCAN linear response, with a classical Monte Carlo", "program": "The DFT code and UppASD 6.0.2"}, "notes": ["The spins are turned slightly, with all the electrons free to relax, and the energy is mapped on E = −Σ J e·e over pairs of unit vectors, so a positive J favours parallel spins.", "The Curie–Weiss temperature is much rougher than an ordering temperature, and can have the wrong sign where couplings compete.", "A coupling's neighbours are the number of such pairs that an atom of its first site has, on average.", "An element's sites are numbered as they come in the structure.", "The values leave out spin–orbit coupling.", "The remaining notes are on the crystal's structure and ground state.", "The magnetic orders were compared without spin–orbit coupling, which is strong on Rh, and can change which is lowest.", "r²SCAN can give a metal moments that are too large, or that the real one lacks, and can choose the wrong order."], "caution": "Some of these results are doubtful; see the notes after them.", "values": {"curie_temperature_K": 336, "mean_field_temperature_K": 530, "curie_weiss_temperature_K": 480, "model_keeps_the_order": true, "magnon_bandwidth_meV": 775, "mean_spins_with_what_they_induce_μB": {"Rh": 1.23, "Pd1": 0.34, "Pd2": 0.35, "Pd3": 0.42, "Pt1": 0.38, "Pt2": 0.38}, "chief_couplings": [{"pair": "Rh–Pd3", "distance_Å": 2.74, "neighbours": 4, "J_meV": 22.0}, {"pair": "Pd3–Pt2", "distance_Å": 2.74, "neighbours": 1, "J_meV": 9.4}, {"pair": "Pd1–Pd2", "distance_Å": 2.75, "neighbours": 2, "J_meV": 7.8}, {"pair": "Pt1–Pt2", "distance_Å": 2.75, "neighbours": 2, "J_meV": 8.2}, {"pair": "Rh–Pt2", "distance_Å": 2.75, "neighbours": 4, "J_meV": 17.8}, {"pair": "Pt1–Pt1", "distance_Å": 2.75, "neighbours": 2, "J_meV": 8.9}, {"pair": "Pt1–Pt1", "distance_Å": 2.75, "neighbours": 2, "J_meV": 6.5}, {"pair": "Pd3–Pt1", "distance_Å": 2.77, "neighbours": 2, "J_meV": 8.3}, {"pair": "Rh–Pt1", "distance_Å": 2.77, "neighbours": 2, "J_meV": 16.3}, {"pair": "Pd1–Pt2", "distance_Å": 2.79, "neighbours": 4, "J_meV": 6.4}, {"pair": "Pd2–Pt2", "distance_Å": 2.79, "neighbours": 3, "J_meV": 7.0}, {"pair": "Rh–Rh", "distance_Å": 2.76, "neighbours": 2, "J_meV": 24.8}]}, "structure": {"cell": {"a": 14.367, "b": 2.757, "c": 7.865, "beta": 105.55}, "sites": [["Rh", "2a", 0, 0, 0], ["Pd", "2c", 0, 0, 0.5], ["Pd", "4i", 0.1985, 0, 0.5991], ["Pd", "4i", 0.4017, 0, 0.1976], ["Pt", "4i", 0.2004, 0, 0.0995], ["Pt", "4i", 0.4002, 0, 0.704]], "relaxed_in": "r²SCAN", "starting_structure": "a calculated one from the Alexandria database"}, "ground_state": {"method": "r²SCAN", "program": "dft", "energy_above_hull_meV_per_atom": 10, "magnetic_order": "ferromagnetic"}, "notes_on_the_results": {"notes": ["In this calculation it is a metal.", "All of one atom's couplings add up to: Rh +236, Pd1 +92.1, Pd2 +89.2, Pd3 +130, Pt1 +105, Pt2 +114 meV. The model fades them out between 12 and 24 Å, and each sum is of the faded ones, though the chief couplings are given whole. Couplings that aren't listed change these sums markedly.", "In the model this order is stable against every small turn, so no spiral, canting or other order lies lower.", "Pairs with the small moments of Pd1, Pd2, Pd3, Pt1 and Pt2 carry 96% of the couplings. Such moments change their size as they turn, which the model leaves out, so the temperatures are rough.", "The magnons are from linear spin-wave theory without anisotropy, and the stiffness D of ħω = Dq² is 247 meV Å², the geometric mean of three principal values that run from 150 to 410. That is an exchange stiffness A of 3.0 pJ/m. But the long waves depend too much on distant couplings for that to be given as a value. The higher magnons would be broadened by the electrons' spin flips.", "The response is on a k-mesh of 756 points, with a smearing of 0.1 eV.", "A metal's distant couplings converge slowly. In our test on 142 metals of up to 16 atoms, by the force theorem, a k-mesh 1.5 times as fine, with the couplings faded out by 36 Å, changed the mean-field temperature by a median 1%. It changed those stiffnesses and magnon speeds that we would give as values by a median 3%, and one in ten by over 14%, and it reversed the order's stability against small turns in 9 of the metals."]}, "run_times": {"this_property": ["r²SCAN single point (10 atoms, 120 k-points, spin-polarised, light settings): 21 s on 4 vCPUs (AMD EPYC).", "r²SCAN single point with exchange couplings (10 atoms, 756 k-points, spin-polarised): 62 min on 16 vCPUs (Intel Xeon).", "UppASD, classical Heisenberg Monte Carlo temperature scan with the model's ground state and spin waves (10 spins and 19,392 couplings per cell, supercells of some thousands of spins): 15 min on 4 vCPUs (AMD EPYC).", "Together these used 18 vCPU-hours."]}}